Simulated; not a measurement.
{"formula": "InGeAsS", "space_group": "P3m1", "property": "phonon spectrum", "method": {"name": "harmonic phonons by finite displacements in r²SCAN+rVV10", "program": "The DFT code for the forces and phonopy 4.13 for the dynamical matrices, with our own scripts for the force constants, their interpolation and the sums", "known_error": "In our tests of r²SCAN on insulators without moments, the highest optical frequency at Γ, without any longitudinal shift, was typically 1.3% from the measured one (91 crystals) and the entropy at 298 K 1.2% (62), with nine in ten within about 6 and 4%, but one soft polar mode was 30% too low. Those tests had phonopy's usual interpolation, and not this one, which hasn't been tested against measurement. It's least sure for the softest sound waves, which it can make too stiff or too soft, and so for the displacements, above all in layers, chains or molecules."}, "notes": ["The force constants are from frozen waves at 4 distinct wavevectors, on a superlattice that is at least 7 Å across.", "The LO–TO splitting is from Born charges and ε∞ found by perturbation theory with r²SCAN.", "The optical frequencies at Γ are without the shift of the longitudinal modes.", "The sums over the modes are given whether or not the crystal survives to each temperature, and leave out anharmonicity and thermal expansion.", "An instability between the calculated wavevectors could be missed, as could a weak one to a uniform strain.", "The Debye temperature is that of a Debye spectrum with the same mean frequency, and can lie far from the usual one, which rests on the sound waves."], "caution": "Some of these results are doubtful; see the notes after them.", "structure": {"cell": {"a": 3.823, "c": 7.975}, "sites": [["In", "1a", 0, 0, 0], ["Ge", "1a", 0, 0, 0.329], ["As", "1b", "1/3", "2/3", 0.468], ["S", "1c", "2/3", "1/3", 0.8502]], "relaxed_in": "r²SCAN+rVV10", "starting_structure": "a calculated one from the Alexandria database"}, "values": {"has_imaginary_modes": false, "highest_frequency_cm-1": 323, "optical_frequencies_at_gamma_cm-1": [50, 50, 142, 256, 256, 260, 260, 270, 298], "highest_longitudinal_frequency_at_gamma_cm-1": 301, "frequencies_at_zone_boundary_cm-1": {"A": [22, 22, 33, 48, 48, 136, 254, 254, 262, 262, 279, 301], "L": [52, 62, 81, 85, 136, 167, 235, 240, 265, 273, 273, 323], "M": [60, 66, 76, 84, 133, 165, 234, 240, 267, 273, 274, 322]}, "dispersion_cm-1": {"(ζ, 0, 0)": {"ζ = 0": [0, 0, 0, 50, 50, 141, 256, 256, 260, 270, 288, 298], "ζ = 1/8*": [20, 29, 52, 57, 74, 139, 254, 256, 262, 267, 290, 297], "ζ = 1/4*": [38, 51, 69, 82, 111, 140, 248, 248, 266, 267, 284, 307], "ζ = 3/8*": [53, 63, 80, 81, 131, 155, 238, 242, 266, 272, 277, 317], "ζ = 1/2": [60, 66, 76, 84, 133, 165, 234, 240, 267, 273, 274, 322]}, "(ζ, ζ, 0)": {"ζ = 0": [0, 0, 0, 50, 50, 141, 256, 256, 260, 270, 288, 298], "ζ = 1/6*": [38, 65, 82, 85, 113, 141, 243, 250, 264, 271, 282, 308], "ζ = 1/4*": [46, 66, 91, 113, 126, 154, 236, 243, 261, 269, 287, 312], "ζ = 1/3*": [48, 59, 93, 127, 135, 157, 230, 242, 261, 265, 297, 308], "ζ = 1/2": [60, 66, 76, 84, 133, 165, 234, 240, 267, 273, 274, 322]}, "(0, 0, ζ)": {"ζ = 0": [0, 0, 0, 50, 50, 142, 256, 256, 260, 260, 277, 301], "ζ = 1/8*": [8, 8, 13, 50, 50, 141, 256, 256, 261, 261, 277, 301], "ζ = 1/4*": [15, 15, 23, 49, 49, 139, 255, 255, 261, 261, 278, 301], "ζ = 3/8*": [20, 20, 31, 48, 48, 137, 255, 255, 262, 262, 279, 301], "ζ = 1/2": [22, 22, 33, 48, 48, 136, 254, 254, 262, 262, 279, 301]}}, "density_of_states": {"bin_width_cm-1": 20, "percent_of_modes": [0, 3, 9, 11, 9, 3, 8, 5, 1, 0, 0, 5, 12, 20, 7, 6, 1]}, "mean_frequency_cm-1": 179, "mean_frequency_by_element_cm-1": {"In": 121, "Ge": 184, "As": 165, "S": 246}, "debye_temperature_of_the_mean_frequency_K": 344, "widest_gap_cm-1": 62, "branch_groups": [{"branches": 6, "range_cm-1": [0, 167], "kinetic_energy_percent": {"In": 40, "As": 29, "Ge": 21}}, {"branches": 6, "range_cm-1": [229, 323], "kinetic_energy_percent": {"S": 41, "Ge": 29, "As": 21}}], "zero_point_energy_meV_per_atom": 33.3, "vibrational_free_energy_meV_per_atom": {"50 K": 32, "100 K": 28, "200 K": 7, "298 K": -23, "600 K": -160, "1000 K": -400}, "vibrational_entropy_J_per_K_mol_atoms": {"50 K": 5.1, "100 K": 12.9, "200 K": 25.5, "298 K": 34.4, "600 K": 51.2, "1000 K": 63.7}, "isochoric_heat_capacity_J_per_K_mol_atoms": {"50 K": 7.8, "100 K": 14.8, "200 K": 21.2, "298 K": 23.1, "600 K": 24.5, "1000 K": 24.8}, "isochoric_specific_heat_at_298_K_J_per_g_K": 0.314, "mean_on_site_force_constant_N_per_m": {"In": 150, "Ge": 178, "As": 149, "S": 127}, "rms_displacement_along_one_axis_at_298_K_Å": {"In": 0.12, "Ge": 0.112, "As": 0.11, "S": 0.12}, "rms_displacement_along_one_axis_at_0_K_Å": {"In": 0.043, "Ge": 0.044, "As": 0.044, "S": 0.054}, "rms_displacement_by_axis_at_298_K_Å": {"In": {"c": 0.139, "perpendicular to c": 0.11}, "Ge": {"c": 0.134, "perpendicular to c": 0.099}, "As": {"c": 0.122, "perpendicular to c": 0.104}, "S": {"c": 0.143, "perpendicular to c": 0.106}}}, "ground_state": {"method": "r²SCAN+rVV10", "program": "dft", "energy_above_hull_meV_per_atom": 56, "magnetic_order": "none"}, "notes_on_the_results": {"notes": ["For the interpolation, each force constant, apart from the dipoles' part, which is summed by Ewald's method, is shared among its pair's periodic images, with weights that fall as the seventh power of their distance, and the shares are then adjusted to meet Born and Huang's conditions of rotational invariance and zero stress. That leaves the modes at the superlattice's own wavevectors as they were calculated.", "The zone's boundary is listed only where a wave doubles the cell. The softest mode there has 40% of its kinetic energy on In, 25% on Ge, 25% on As and 10% on S, and moves the atoms mostly perpendicular to c.", "The displacements are rough, since they rest on long waves that slide layers, chains or molecules past one another.", "The dispersion's lines are in the reciprocal axes of the conventional cell, and run from Γ up to the wave that doubles the primitive cell. A point with * is interpolated, which is least sure for the lowest branches, and can make a real mode imaginary, or an imaginary one real. At ζ = 0 the longitudinal modes have their shift for that direction. On a superlattice under 10 Å across, a low mode with * can be off by half or more, as one was in our test of HfVGe.", "The remaining notes are on the crystal's structure and ground state.", "At its size, the gap in r²SCAN+rVV10 is typically 20 to 40% too narrow, by our tests, and can be under half the real one."]}, "run_times": {"this_property": ["r²SCAN+rVV10 single point (4 atoms, 576 k-points): 13 s on 4 vCPUs (AMD EPYC).", "r²SCAN+rVV10 single point, 28 runs: from 7 s (4 atoms, 576 k-points) to 18 s (8 atoms, 288 k-points) on 16 vCPUs (AMD EPYC), summing to 5.6 min.", "r²SCAN DFPT permittivity and Born charges with their ground state (4 atoms, 243 k-points, 486-point k-mesh for the density and further k-points of its own for the field's response): 93 s on 4 vCPUs (AMD EPYC).", "phonopy, phonon spectrum and thermal properties from given force constants (4 atoms): 2 s on 4 vCPUs (AMD EPYC).", "phonopy, phonon spectrum and thermal properties from given force constants (4 atoms): 2 s on 1 vCPU (Intel Xeon).", "phonopy, phonon density of states from given force constants (4 atoms): 1 s on 1 vCPU (Intel Xeon).", "phonopy, phonon dispersion from given force constants (4 atoms): 1 s on 1 vCPU (Intel Xeon).", "Together these used 96 vCPU-minutes."]}}